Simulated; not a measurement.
{"material": "amorphous Ba₀.₇La₀.₃O₁.₁₅ on GaN", "family": "amorphous insulators on GaN and silicon carbide", "design": {"channel": "GaN", "host": "Ba", "guest": "La", "share": 0.3, "nitrogen": 0}, "what": "one cell of amorphous Ba₀.₇La₀.₃O₁.₁₅", "formula": "Ba28La12O46", "method": "Quenched from the melt with the learned potential PET-MAD, which also gave the vibrations, and relaxed with its cell in r²SCAN (our DFT code). The gap with vibrations is from one snapshot, so its difference from the gap at rest is noisy. A gap is at Γ. It passes over one filled level for every 20 anions, and up to as many empty ones that are spread over fewer than ten atoms. The optical permittivity is from r²SCAN in VASP.", "check_against_measurements": {"summary": "Barriers for holes were compared with 18 photoemission values from three groups, mostly of simple oxides on GaN. A change of insulator within one group's values was 0.63 eV off, against 1.03 eV for predicting no change, but among the metal oxides alone it was hardly better than predicting no change. Barriers for electrons failed the same check (1.6 eV off, no better than no change), and oxynitrides, the interface's own dipole and the other properties are unchecked.", "properties": {"barrier for holes": {"bar": "missed, with an error in a change of 0.63 eV, where 0.5 was allowed and predicting no change gives 1.03", "least_change_taken_as_resolved": "0.65 eV"}}, "failed": {"barrier for electrons": "an error in a change of 1.63 eV, against a bar of 0.50 and 1.60 for predicting no change"}}, "known_limit": "Against 12 measured cases on GaN and SiC, ten of this method's conduction edges were within about 0.8 eV, as often high as low. MgO's was about 3 eV too low, and that of an oxide of Al and Ti 1.5 eV too high. So a change in the barrier for electrons between insulators was no better than predicting none.", "caveats": ["By our own rule, a cell is partly crystallised if its cations' strongest Bragg peak is over half a perfect crystal's. Glassy ones have 0.15 to 0.4 of it, and some lie between.", "The hybrid's gaps of these glasses can miss those of real films by about 2 eV either way. Silica's is 9.9 eV against a measured 8.9 (Afanas'ev and Stesmans, 2000), and MgO's barriers on GaN are 2.3 eV for holes and 0.1 for electrons, against a measured 1.2 and 2.8 (Supardan and colleagues, 2019)."], "quench_ps": 14.4, "partly_crystallised": false, "density_g_cm3": 5.473, "optical_permittivity_zz": 3.807, "gap_ev": {"r2scan": 2.762, "hse06": 3.646, "dielectric_dependent_pbe0": 4.474, "dielectric_dependent_pbe0_with_vibrations": 4.275}, "cations": {"Ba": {"anions_around": 4.893, "median_bond_angstrom": 2.675}, "La": {"anions_around": 5.583, "median_bond_angstrom": 2.43}}, "largest_force_left_ev_angstrom": 0.295, "structure_from_learned_potential": {"lattice_angstrom": [[12.443, 0.0, 0.0], [0.0, 12.443, 0.0], [0.0, 0.0, 12.443]], "sites_fractional": [["La", 0.9175, 0.6757, 0.0057], ["O", 0.6637, 0.3828, 0.0257], ["Ba", 0.0984, 0.2663, 0.71], ["Ba", 0.4167, 0.861, 0.4741], ["O", 0.3757, 0.1137, 0.944], ["Ba", 0.7978, 0.3426, 0.1902], ["Ba", 0.5623, 0.6394, 0.6504], ["O", 0.1681, 0.5734, 0.6519], ["O", 0.538, 0.9038, 0.8086], ["O", 0.9455, 0.8643, 0.9457], ["O", 0.3123, 0.8328, 0.0708], ["La", 0.0756, 0.3801, 0.451], ["O", 0.2712, 0.0557, 0.3474], ["O", 0.4616, 0.5181, 0.2215], ["O", 0.5513, 0.7429, 0.0102], ["Ba", 0.0472, 0.4119, 0.0046], ["O", 0.947, 0.3966, 0.6046], ["O", 0.7229, 0.1668, 0.5365], ["Ba", 0.8962, 0.9179, 0.1998], ["Ba", 0.9675, 0.589, 0.7111], ["Ba", 0.2763, 0.573, 0.4769], ["Ba", 0.2526, 0.5255, 0.8287], ["La", 0.207, 0.1705, 0.9599], ["La", 0.7545, 0.4187, 0.8787], ["O", 0.864, 0.6383, 0.4599], ["O", 0.127, 0.5024, 0.3186], ["O", 0.0449, 0.759, 0.1475], ["O", 0.0701, 0.5961, 0.902], ["Ba", 0.6471, 0.9817, 0.6499], ["Ba", 0.9621, 0.6039, 0.2722], ["O", 0.7513, 0.9284, 0.3422], ["Ba", 0.8862, 0.8393, 0.5143], ["O", 0.7919, 0.6138, 0.863], ["O", 0.701, 0.4966, 0.3159], ["Ba", 0.5687, 0.2707, 0.6139], ["Ba", 0.8878, 0.1248, 0.9724], ["Ba", 0.8396, 0.1991, 0.6991], ["O", 0.1511, 0.0214, 0.089], ["Ba", 0.6423, 0.5744, 0.1093], ["O", 0.1955, 0.335, 0.8633], ["O", 0.5677, 0.0896, 0.1448], ["O", 0.2756, 0.3653, 0.4276], ["O", 0.2752, 0.7461, 0.3841], ["Ba", 0.67, 0.7332, 0.385], ["Ba", 0.3879, 0.706, 0.2143], ["La", 0.3396, 0.1916, 0.4596], ["O", 0.0142, 0.9506, 0.3793], ["O", 0.2434, 0.1581, 0.6203], ["O", 0.6694, 0.2735, 0.7944], ["O", 0.6354, 0.4585, 0.5602], ["Ba", 0.1678, 0.866, 0.2834], ["La", 0.9823, 0.9498, 0.7774], ["Ba", 0.7156, 0.8137, 0.8794], ["Ba", 0.3713, 0.0212, 0.1554], ["La", 0.4157, 0.8061, 0.9032], ["O", 0.9643, 0.0431, 0.6076], ["O", 0.8047, 0.0046, 0.7999], ["La", 0.5331, 0.4592, 0.3833], ["O", 0.8888, 0.508, 0.0977], ["O", 0.7838, 0.7481, 0.1238], ["O", 0.4928, 0.869, 0.283], ["Ba", 0.5589, 0.2009, 0.9757], ["O", 0.3759, 0.6868, 0.7601], ["O", 0.0145, 0.7925, 0.6739], ["O", 0.4746, 0.0695, 0.552], ["O", 0.252, 0.9094, 0.5923], ["Ba", 0.5984, 0.0861, 0.3579], ["Ba", 0.2829, 0.4079, 0.2257], ["Ba", 0.8789, 0.1344, 0.4116], ["La", 0.8057, 0.4645, 0.4835], ["O", 0.0561, 0.1108, 0.8498], ["O", 0.5032, 0.2726, 0.3987], ["O", 0.9027, 0.3157, 0.8962], ["O", 0.6676, 0.7971, 0.5759], ["O", 0.2244, 0.8736, 0.8383], ["Ba", 0.3545, 0.0333, 0.7333], ["Ba", 0.6276, 0.893, 0.1426], ["O", 0.1788, 0.2786, 0.1096], ["Ba", 0.091, 0.1517, 0.2365], ["La", 0.2032, 0.7647, 0.6891], ["La", 0.1365, 0.8582, 0.0056], ["La", 0.1275, 0.0316, 0.518], ["O", 0.4856, 0.6332, 0.4647], ["O", 0.0814, 0.1992, 0.4422], ["O", 0.8907, 0.1394, 0.1758], ["O", 0.9105, 0.3584, 0.3636]]}, "structure_after_r2scan": {"lattice_angstrom": [[13.219, -0.264, -0.001], [-0.264, 10.978, -0.459], [-0.001, -0.459, 13.09]], "sites_fractional": [["La", 0.8878, 0.672, 0.0239], ["O", 0.6434, 0.3593, 0.022], ["Ba", 0.1391, 0.3089, 0.7047], ["Ba", 0.3956, 0.898, 0.4273], ["O", 0.3902, 0.0524, 0.9821], ["Ba", 0.7679, 0.2843, 0.1734], ["Ba", 0.5241, 0.6634, 0.6483], ["O", 0.1414, 0.5327, 0.6128], ["O", 0.5403, 0.9345, 0.793], ["O", 0.9536, 0.8433, 0.9476], ["O", 0.3031, 0.7221, 0.0147], ["La", 0.0494, 0.4322, 0.4702], ["O", 0.2517, 0.0473, 0.3617], ["O", 0.4517, 0.5245, 0.2096], ["O", 0.5483, 0.7797, 0.0005], ["Ba", 0.0474, 0.3828, 0.974], ["O", 0.9108, 0.4175, 0.5829], ["O", 0.7259, 0.2347, 0.5217], ["Ba", 0.8673, 0.8785, 0.2864], ["Ba", 0.9545, 0.5736, 0.738], ["Ba", 0.2651, 0.6345, 0.4737], ["Ba", 0.3072, 0.532, 0.8947], ["La", 0.2173, 0.1366, 0.9688], ["La", 0.7622, 0.4033, 0.9012], ["O", 0.8365, 0.6463, 0.4247], ["O", 0.0977, 0.5587, 0.344], ["O", 0.0393, 0.6855, 0.1155], ["O", 0.1326, 0.6178, 0.8592], ["Ba", 0.6624, 0.0018, 0.6466], ["Ba", 0.9241, 0.5549, 0.2592], ["O", 0.7495, 0.9459, 0.4228], ["Ba", 0.8862, 0.822, 0.5559], ["O", 0.7891, 0.6071, 0.8743], ["O", 0.669, 0.4474, 0.3014], ["Ba", 0.5632, 0.291, 0.6183], ["Ba", 0.8943, 0.0475, 0.0257], ["Ba", 0.8562, 0.2239, 0.6906], ["O", 0.1752, 0.969, 0.1191], ["Ba", 0.6247, 0.5472, 0.1268], ["O", 0.2287, 0.3093, 0.8756], ["O", 0.7061, 0.0854, 0.044], ["O", 0.3094, 0.4294, 0.39], ["O", 0.2874, 0.7349, 0.3059], ["Ba", 0.6599, 0.7341, 0.4246], ["Ba", 0.4151, 0.7367, 0.17], ["La", 0.3017, 0.2373, 0.448], ["O", 0.0111, 0.9337, 0.4163], ["O", 0.2702, 0.178, 0.6112], ["O", 0.6744, 0.266, 0.7786], ["O", 0.6022, 0.4845, 0.5347], ["Ba", 0.1313, 0.8159, 0.2731], ["La", 0.0067, 0.9738, 0.7952], ["Ba", 0.7167, 0.8177, 0.8359], ["Ba", 0.3545, 0.0746, 0.1826], ["La", 0.4212, 0.8497, 0.908], ["O", 0.0273, 0.1004, 0.6529], ["O", 0.8334, 0.9894, 0.7724], ["La", 0.4971, 0.4662, 0.3735], ["O", 0.8688, 0.4431, 0.0615], ["O", 0.7754, 0.7336, 0.1479], ["O", 0.4973, 0.9507, 0.2569], ["Ba", 0.5743, 0.1551, 0.9294], ["O", 0.3611, 0.6962, 0.7714], ["O", 0.025, 0.7964, 0.6867], ["O", 0.5039, 0.0518, 0.5545], ["O", 0.2522, 0.8733, 0.5829], ["Ba", 0.6061, 0.1071, 0.3873], ["Ba", 0.2475, 0.481, 0.2182], ["Ba", 0.8949, 0.1518, 0.4288], ["La", 0.7683, 0.4441, 0.468], ["O", 0.0435, 0.141, 0.9346], ["O", 0.4713, 0.2624, 0.4053], ["O", 0.9295, 0.374, 0.8285], ["O", 0.6929, 0.7776, 0.6245], ["O", 0.1903, 0.9164, 0.8471], ["Ba", 0.3652, 0.0211, 0.6982], ["Ba", 0.6445, 0.9086, 0.1311], ["O", 0.2047, 0.2609, 0.1264], ["Ba", 0.0937, 0.1406, 0.2446], ["La", 0.1895, 0.7334, 0.7193], ["La", 0.1406, 0.7988, 0.9943], ["La", 0.1343, 0.0202, 0.5268], ["O", 0.468, 0.68, 0.469], ["O", 0.1058, 0.2324, 0.4481], ["O", 0.8935, 0.0876, 0.2241], ["O", 0.8973, 0.3611, 0.352]]}, "run_times": ["r²SCAN and HSE06 on the channel's crystal in our DFT code (4 atoms): 11 s on 16 vCPUs (Intel Xeon).", "melt, quench and vibrations of the glass with PET-MAD, 6 runs (86 atoms): 1,152 to 1,899 s each on 4 vCPUs (AMD EPYC).", "r²SCAN relaxation of the glass in our DFT code, 6 runs (86 atoms): 140 to 1,143 s each on 16 vCPUs (AMD EPYC, Intel Xeon).", "levels of the glass in our DFT code, once with HSE06 and twice with dielectric-dependent PBE0, 6 runs (86 atoms): 268 to 925 s each on 16 vCPUs (AMD EPYC, Intel Xeon).", "melt and quench of the insulator on the channel with PET-MAD, 10 runs (276 atoms): 622 to 3,044 s each on 16 vCPUs (AMD EPYC, Intel Xeon).", "r²SCAN relaxation of the stack in our DFT code, 10 runs (366 atoms): 561 to 1,652 s each on 16 vCPUs (AMD EPYC, Intel Xeon)."]}